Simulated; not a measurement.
{"material": "amorphous Ta₅₂Ga₂₆Bi₂₂ oxide", "nominal_atomic_percent": {"Bi": 7.28, "Ga": 8.61, "O": 66.89, "Ta": 17.22}, "how_its_cells_were_made": "The learned potential PET-MAD-S 1.6 cooled 6 melts of about 101 atoms (starting temperature 3800 to 4300 K) at 84 to 95 K/ps, with its pressure corrected to DFT's, to 45% of their starting temperature, and then to 300 K in a few ps. VASP, in r²SCAN+rVV10 without spin, then relaxed each glass's atoms and volume at 0 K. Springs kept the hot anions from pairing. So fast a quench leaves more disorder than a real glass has, and the composition may really crystallise or unmix.", "cell": "Number 3 of 6. One cell's values scatter about the glass's.", "atoms_in_the_cell": {"Bi": 7, "Ga": 9, "O": 69, "Ta": 18}, "structure": {"method": "A learned potential's quench, last relaxed in r²SCAN+rVV10 by our DFT code.", "cubic_cell_side_angstrom": 11.384, "positions_angstrom": {"Bi": [[4.25, 0.62, 6.1], [6.28, 4.57, 5.29], [4.12, 5.15, 2.39], [0.72, 1.52, 9.06], [2.36, 5.78, 6.18], [10.03, 5.23, 7.64], [1.8, 9.9, 4.1]], "Ga": [[1.54, 10.63, 11.03], [7.82, 7.72, 4.35], [5.89, 7.08, 10.09], [7.41, 9.57, 0.27], [7.81, 11.1, 5.49], [6.74, 10.04, 2.93], [1.44, 2.41, 5.61], [9.12, 7.27, 10.53], [2.08, 9.74, 7.83]], "O": [[3.06, 10.36, 6.42], [9.77, 7.44, 0.85], [6.77, 0.35, 3.68], [11.37, 3.01, 4.65], [7.6, 7.53, 6.17], [9.09, 1.09, 5.62], [7.39, 7.88, 10.89], [2.83, 5.43, 10.86], [9.81, 1.74, 2.95], [7.63, 6.04, 3.4], [0.35, 9.31, 0.04], [0.84, 5.93, 7.95], [4.59, 7.28, 2.37], [10.32, 0.03, 8.48], [8.81, 4.92, 0.76], [3.11, 10.3, 0.44], [2.22, 3.14, 9.73], [5.82, 9.87, 1.24], [0.45, 1.16, 6.6], [4.88, 3.02, 9.75], [8.94, 10.21, 6.85], [0.66, 6.83, 10.62], [3.31, 1.56, 7.77], [7.83, 3.15, 10.24], [2.55, 1.19, 4.74], [3.36, 5.31, 8.39], [0.28, 8.82, 2.74], [5.62, 4.8, 0.99], [0.8, 5.55, 4.77], [0.07, 4.21, 11.12], [6.33, 5.34, 9.94], [3.16, 2.82, 1.12], [9.9, 4.42, 3.29], [10.24, 3.49, 8.81], [0.75, 0.91, 11.21], [11.2, 6.16, 2.28], [7.11, 9.67, 8.56], [1.35, 0.5, 2.43], [8.23, 9.54, 1.92], [1.77, 10.93, 9.2], [9.04, 3.96, 6.04], [5.21, 3.5, 3.77], [6.47, 2.32, 1.14], [10.33, 10.87, 1.68], [1.83, 5.11, 1.79], [6.24, 10.55, 6.25], [9.88, 2.17, 0.19], [7.57, 2.89, 4.01], [9.29, 5.67, 9.68], [0.49, 9.64, 6.85], [4.77, 8.36, 6.08], [10.76, 10.57, 4.55], [8.36, 9.79, 4.32], [6.22, 8.58, 3.89], [9.46, 7.7, 3.47], [9.69, 8.51, 9.27], [4.37, 1.23, 2.8], [2.5, 8.14, 8.68], [5.72, 7.49, 8.34], [5.03, 3.59, 6.86], [4.62, 5.99, 4.69], [2.49, 7.88, 4.66], [4.57, 7.9, 11.02], [2.16, 3.67, 6.74], [2.32, 7.88, 1.3], [3.81, 9.55, 3.17], [2.31, 3.53, 3.78], [0.72, 2.87, 1.92], [8.34, 10.74, 10.63]], "Ta": [[9.4, 2.74, 4.64], [9.22, 5.96, 2.29], [9.57, 3.83, 10.64], [6.17, 3.76, 10.91], [10.69, 11.02, 6.49], [2.57, 1.9, 2.75], [1.88, 3.94, 0.14], [0.52, 7.72, 0.96], [4.35, 7.9, 4.28], [2.03, 6.47, 9.35], [6.13, 2.02, 2.89], [0.56, 4.55, 3.23], [3.74, 3.37, 8.23], [6.37, 8.65, 7.07], [10.91, 1.28, 1.51], [8.9, 10.13, 8.95], [9.92, 9.62, 3.05], [4.05, 8.86, 1.15]]}}, "density": {"method": "The volume that VASP's r²SCAN+rVV10 gave after the learned potential's quench.", "known_error": "It was 4% from the measured density (root mean square) in 45 oxide glasses and dense films.", "g_per_cm3": 7.26}, "thermal_conductivity": {"method": "Calculated by the harmonic theory of Allen and Feldman, in r²SCAN+rVV10 without spin, by our plane-wave PAW DFT code. That relaxed the cell's atoms again at its volume, to 0.003 eV/Å, and found its force constants by perturbation theory, at 500 eV and Γ. They were interpolated to 4×4×4 wavevectors, with the long-ranged forces of the Born charges. A mode's diffusivity sums its couplings to the others by the heat flux, and we gave that sum's delta function a Gaussian's standard deviation of 1 meV, which is four spacings of the lower half of the modes. The modes have Bose–Einstein statistics, and the structure is frozen at every temperature. Anharmonicity, the long free paths of sound waves, any electrons' heat and a film's interfaces are left out.", "known_error": "It usually reads low, and it failed its check on films. For about 55 bulk oxide glasses at room temperature, it gave a median 0.8 of the measured value, and 0.65 to 1.1 for eight in ten. About a quarter of those were measured as diffusivities, which we multiplied by our own heat capacities. For 19 oxide and nitride films the median was 0.8 too, but that range was 0.5 to 1.6, and it predicted the changes between one laboratory's films no better than assuming none. In–Zn and In–Ga–Zn oxides read 0.45 to 0.75, and no oxide of Hf or Zr could be checked. Other temperatures are nearly unchecked, and the cold values can be much lower still, as Si₃N₄'s was at 100 K.", "at_300_k_w_per_m_k": 0.616, "along_x_y_and_z_at_300_k_w_per_m_k": [0.615, 0.573, 0.658], "by_temperature_w_per_m_k": {"100 K": 0.315, "150 K": 0.426, "200 K": 0.509, "250 K": 0.571, "300 K": 0.616, "400 K": 0.674, "500 K": 0.707, "600 K": 0.727}}, "dielectric_response": {"method": "Perturbation theory in r²SCAN+rVV10 by our DFT code, on a shifted 2×2×2 mesh, with the ions' part from the harmonic modes at Γ. One soft mode can dominate that part in a cell.", "known_error": "These weren't themselves checked against measurements. In 356 oxide cells both constants were a median 2% above those of a method in VASP, whose static constant erred by about 25% against measured oxides. That one was 1.6 to 1.8 times too high for five of nine films with much La or Zr, and only 0.4 to 0.6 of the four highest measured constants, those of Nb₂O₅, SrTa₂O₆, LaLuO₃ and a bismuth borate.", "electronic_dielectric_constant": 4.25, "static_dielectric_constant": 22.0, "mean_born_charges_e": {"Bi": 4.28, "Ga": 3.21, "O": -2.43, "Ta": 6.05}}, "run_times": ["r²SCAN+rVV10 relaxation, perturbation theory with a field and Allen–Feldman sums in our DFT code (103 atoms): 748 s on 16 vCPUs (AMD EPYC)."]}